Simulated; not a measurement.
{"formula": "SrMg9Ga3", "space_group": "C2/m", "property": "surface energy and work function", "of": {"face": "(0 0 1)", "termination": "half a plane of MgGa, with 2 Mg at 1.08 Å beneath it as cut"}, "method": {"name": "r²SCAN on a slab", "program": "dft", "known_error": "In our r²SCAN tests, work functions were 0.2 eV too low on average and up to 0.7 (37 faces of 16 crystals), and five elements' mean surface energies within 21% of measurement; compounds' are untested."}, "notes": ["The surface stress is rough: in our test on one face of a metal, it went from 0.8 to 1.9 N/m with the mesh and the thickness.", "The cut leaves half of one plane on each side, and a face that ends in a whole plane can have very different values.", "The cut breaks 34.5 Mg–Mg (2.96 to 3.62 Å), 9.8 Mg–Ga (2.92 to 3.11 Å), 2.5 Sr–Ga (3.83 Å) and 2.5 Sr–Mg (3.81 Å) bonds per nm², for the two new faces together.", "The slab is bare and stoichiometric. A learned potential (PET-OMat) chose its cut and starting positions, from which r²SCAN relaxed it. A reconstruction may have been missed, and no other thickness was tried."], "values": {"surface_energy_J_per_m2": 0.8, "work_function_eV": 3.81, "tensile_surface_stress_averaged_over_directions_N_per_m": 0.9, "outer_atoms_move_out_from_slab_middle_A": {"Mg": 0.14, "Ga": -0.29}}, "structure": {"cell": {"a": 5.737, "b": 14.16, "c": 7.615, "beta": 111.68}, "sites": [["Sr", "2a", 0, 0, 0], ["Mg", "2c", 0, 0, 0.5], ["Mg", "8j", 0.1018, 0.3887, 0.2141], ["Mg", "8j", 0.1721, 0.1786, 0.3472], ["Ga", "2d", 0, 0.5, 0.5], ["Ga", "4e", 0.25, 0.25, 0]], "relaxed_in": "r²SCAN", "starting_structure": "a calculated one from the Alexandria database", "slab": {"atoms": 52, "thickness_A": 14.2, "surface_cell": {"a": 5.74, "b": 14.16, "gamma": 90.0}}}, "ground_state": {"method": "r²SCAN", "program": "dft", "energy_above_hull_meV_per_atom": 42, "magnetic_order": "none"}, "notes_on_the_results": {"notes": ["Another cut of this face gives 0.81 J/m², as the mean of its two sides.", "Another cut of this face gives 0.84 J/m², as the mean of its two sides."]}, "run_times": {"this_property": ["The learned potential PET-OMat, first guess at the structure, which DFT may not use (13 atoms): 13 s on 4 vCPUs (Intel Xeon).", "The learned potential PET-OMat, screening and relaxations of candidate slabs, 4 runs (at most 112 atoms): from 54 s (1 face) to 5.6 min (13 faces) on 16 vCPUs, summing to 8.8 min.", "r²SCAN relaxation in a fixed cell (26 atoms, 35 k-points, cell with vacuum, 4 steps): 77 s on 4 vCPUs (AMD EPYC 9R45).", "r²SCAN relaxation in a fixed cell, 6 runs (cell with vacuum): from 62 s (26 atoms, 49 k-points, 4 steps) to 4.9 min (78 atoms, 14 k-points, 6 steps) on 16 vCPUs (Intel Xeon), summing to 14 min.", "r²SCAN single point, 13 runs: from 25 s (13 atoms, 800 k-points) to 7.0 min (78 atoms, 30 k-points, cell with vacuum) on 16 vCPUs, summing to 25 min.", "Together these used 13 vCPU-hours.", "These runs were for 7 cuts of its faces together."]}}